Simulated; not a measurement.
{"formula": "PrPt", "space_group": "Pnma", "property": "relaxed structure and formation energy", "method": {"name": "r²SCAN", "program": "our DFT code", "known_error": "On compounds of trivalent lanthanides with 4f in the core in our tests, it missed measured volumes by 1.5% and five formation enthalpies by 0.1 eV per atom on average. Its competing phases and elements may have used one too. Put on one zero, their energies agreed within 0.13 meV per atom in nine of ten, but about one magnetic run in fifty ended in another state."}, "notes": ["A learned potential took the relaxation's first steps, and DFT finished it. No distortion of lower symmetry was looked for, except any that an order of spins or orbitals brings, so the crystal may be unstable against one.", "The values with spin–orbit coupling rest on a further run, with no atom moved. All the others leave it out. In our tests on six compounds, our DFT code and VASP differed by 0.01 eV per atom on average in the coupling's effect on the formation energy. The coupling's change in the states at the Fermi level is from a coarse mesh of k-points, which in our tests left it up to 0.06 per eV per atom off.", "The hull is built from a list of measured and predicted phases of these elements, in the same method. Most of those were relaxed by a learned potential and then loosely by DFT, which in a few left the potential's cell as it was.", "The states at the Fermi level are averaged over about 0.1 eV.", "The formation energy is relative to double hcp Pr and fcc Pt.", "Pr is calculated as trivalent, with its 4f electrons held in the core, so their moment and levels are left out. Its PAW file is pslibrary's, regenerated with an added f projector that was set by agreement with VASP.", "Holding 4f in the core leaves false steps in formation energy from one lanthanide to the next. The energy above the hull mostly cancels these steps. A frozen 4f shell overstates the lanthanides' contraction. In our r²SCAN tests against measured cells, insulators' volumes were typically 2% too large with Pr or Nd and 1 to 2% too small with Dy to Tm, against 0.5% too large with Y, La or Lu.", "Its values with spin–orbit coupling are our DFT code's without it, plus the changes that VASP finds in r²SCAN, since our DFT code can't add it with our PAW files that hold 4f electrons in the core."], "structure": {"cell": {"a": 7.441, "b": 4.602, "c": 5.754}, "sites": [["Pr", "4c", 0.1828, 0.25, 0.1389], ["Pt", "4c", 0.0444, 0.25, 0.652]], "relaxed_in": "r²SCAN", "before_relaxation": {"source": "a calculated one from the Materials Project", "space_group": "Pnma", "cell": {"a": 7.418, "b": 4.619, "c": 5.744}, "sites": [["Pr", "4c", 0.1831, 0.25, 0.1381], ["Pt", "4c", 0.0444, 0.25, 0.6525]]}}, "values": {"formation_energy_eV_per_atom": -1.211, "energy_above_hull_meV_per_atom": 0, "band_gap_eV": 0.0, "states_at_fermi_level_per_eV_per_atom": 0.54, "unenhanced_sommerfeld_coefficient_mJ_per_K2_per_mol_of_atoms": 1.26, "density_g_per_cm3": 11.33, "volume_Å3_per_atom": 24.63, "magnetic_order_without_4f_moments": "none", "formation_energy_with_spin_orbit_eV_per_atom": -1.192, "band_gap_with_spin_orbit_eV": 0.0, "states_at_fermi_level_with_spin_orbit_per_eV_per_atom": 0.53, "dimensions_of_bonding": 3, "is_polar": false, "nearest_neighbours_Å": {"Pt–Pt": 2.96, "Pr–Pt": 2.98}, "neighbours": {"Pr": "7 Pt at 2.98 to 3.17 Å and 8 Pr (4 at 3.82, 2 at 3.91 and 2 at 3.93 Å)", "Pt": "2 Pt at 2.96 Å and 7 Pr at 2.98 to 3.17 Å"}, "lowest_mixture_of_other_formulas": [{"formula": "Pr5Pt6", "space_group": "Cmmm", "share_of_atoms": 0.55, "formation_energy_eV_per_atom": -1.158, "structure_is_from": "Alexandria"}, {"formula": "Pr5Pt4", "space_group": "Pnma", "share_of_atoms": 0.45, "formation_energy_eV_per_atom": -1.07, "structure_is_by_analogy": true}], "energy_above_that_mixture_meV_per_atom": -92}, "measured": ["Measured on PrPt (Cmcm): formation enthalpy -206.9 kJ/mol (298 K, high temperature calorimetry)."], "notes_on_the_results": {"notes": ["Another structure of this formula, one from the Materials Project in space group Cmcm, lies 6 meV per atom above the crystal.", "The relaxed crystal is itself among the listed phases, one from the Materials Project, and the Materials Project or the COD lists a sample in its space group.", "No lower state came from starting with parallel spins."]}, "run_times": {"relaxation_and_ground_state": ["Our DFT code, r²SCAN single point, 5 runs (8 atoms): from 14 s (160 k-points, light settings) to 28 s (480 k-points) on 4 vCPUs (AMD EPYC), summing to 99 s.", "Our DFT code, r²SCAN relaxation, 2 runs (8 atoms, 5 steps): 8 s (200 k-points) and 14 s (480 k-points) on 16 vCPUs (AMD EPYC).", "Our DFT code, r²SCAN single point with band energies (8 atoms, 240 k-points, bands at 180 k-points): 15 s on 16 vCPUs (AMD EPYC)."]}}